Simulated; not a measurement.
{"formula": "C10H12Br4O", "space_group": "P2_1", "property": "effective masses", "method": {"name": "r²SCAN+rVV10 without spin–orbit coupling or phonons, as the bare bands' conductivity masses, averaged over each edge's carriers at 300 K", "program": "The DFT code and BoltzTraP2 26.3.1"}, "notes": ["A carrier's mass is the harmonic mean over directions.", "The distance to the next band is the least at one k-point, among the states within 0.1 eV of the edge.", "A density-of-states mass gives the effective density of states at 300 K, and can lie under the conductivity mass where a band isn't parabolic.", "Values are capped at 50 mₑ. A heavier mass is only rough, and the interpolation's noise can make it far too light.", "Coordinates of k are in the reciprocal axes of the conventional cell.", "The remaining notes are on the crystal's structure and ground state.", "In a crystal of molecules, the gap in r²SCAN+rVV10 was typically 35 to 45% narrower than by G₀W₀ in our tests."], "caution": "Some of these results are doubtful; see the notes after them.", "values": {"electron_mass_mₑ": 2.5, "electron_masses_by_direction_mₑ": {"along b": 0.87, "at 11° from the normal to the ab plane": "over 50", "at 11° from a": "over 50"}, "electron_density_of_states_mass_mₑ": 9.0, "effective_density_of_conduction_states_at_300_K_per_cm3": 6.8e+20, "conduction_bottom_at": "zone-boundary point k = (0, 0.5, 0.5)", "distance_to_the_next_conduction_band_eV": 0.0, "hole_mass_mₑ": 6.8, "hole_masses_by_direction_mₑ": {"along b": 3.5, "at 2° from the normal to the ab plane": 12, "at 2° from a": 15}, "hole_density_of_states_mass_mₑ": 4.7, "effective_density_of_valence_states_at_300_K_per_cm3": 2.5e+20, "valence_top_at": "zone-boundary point k = (0.5, 0, 0)", "distance_to_the_next_valence_band_eV": 0.09}, "structure": {"cell": {"a": 8.777, "b": 7.578, "c": 9.447, "beta": 91.77}, "sites": [["C", "2a", 0.0099, 0, 0.1272], ["C", "2a", 0.1109, 0.0338, 0.3762], ["C", "2a", 0.1283, 0.0116, 0.2181], ["C", "2a", 0.1566, 0.2269, 0.4121], ["C", "2a", 0.2502, 0.9339, 0.4331], ["C", "2a", 0.299, 0.0228, 0.188], ["C", "2a", 0.3322, 0.2267, 0.3989], ["C", "2a", 0.3397, 0.186, 0.1001], ["C", "2a", 0.3667, 0.0401, 0.3441], ["C", "2a", 0.3664, 0.8646, 0.1099], ["H", "2a", 0.0018, 0.9934, 0.4162], ["H", "2a", 0.0978, 0.3173, 0.339], ["H", "2a", 0.1244, 0.2586, 0.5198], ["H", "2a", 0.3205, 0.1586, -0.0122], ["H", "2a", 0.2731, 0.3026, 0.1251], ["H", "2a", 0.3063, 0.8469, 0.0081], ["H", "2a", 0.3621, 0.7409, 0.1675], ["H", "2a", 0.3743, 0.3265, 0.3273], ["H", "2a", 0.3896, 0.2468, 0.5016], ["H", "2a", 0.4295, 0.5557, 0.5726], ["H", "2a", 0.4609, 0.215, 0.1174], ["H", "2a", 0.4854, 0.894, 0.0898], ["O", "2a", 0.4814, 0.4899, 0.6478], ["Br", "2a", 0.0269, 0.9985, 0.9283], ["Br", "2a", 0.1939, 0.4931, 0.813], ["Br", "2a", 0.2323, 0.6787, 0.3998], ["Br", "2a", 0.2845, 0.9583, 0.639]], "relaxed_in": "r²SCAN+rVV10", "starting_structure": "a measured one from the Crystallography Open Database"}, "ground_state": {"method": "r²SCAN+rVV10", "program": "dft", "energy_above_hull_meV_per_atom": 188, "magnetic_order": "none"}, "notes_on_the_results": {"notes": ["Electrons, whose edge lies at the zone-boundary point k = (0, 0.5, 0.5): 0.87 mₑ along b, 56 at 11° from the normal to the ab plane and 98 at 11° from a, with a harmonic mean of 2.55. Their density-of-states mass, with all bands and valleys, is 9.05 mₑ. Two bands meet at the edge, to within 5 meV."], "on_the_method": {"known_error": "We have no test on crystals of molecules or on bands as narrow as its holes', whose masses depend strongly on the functional, and whose real carriers often hop as small polarons."}}, "run_times": {"this_property": ["r²SCAN+rVV10 single point with band energies, 6 runs (54 atoms, 3×3×3 k-mesh): from 16 s (bands at 1 k-point) to 2.6 min (bands at 320 k-points) on 16 vCPUs (Intel Xeon), summing to 8.4 min.", "BoltzTraP2, band interpolation and Boltzmann transport (54 atoms, 4 bands, 433 irreducible k-points): 3 s on 4 vCPUs (AMD EPYC).", "Together these used 2.2 vCPU-hours."]}}